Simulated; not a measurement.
{"fragment": "SiHN(CH3)2", "formula": "SiC2H7N", "face": "tetragonal MoSi₂(112)", "about": "Part of a network of reactions for the thermal atomic layer deposition of MoSi2 on itself. The slab was cut from the crystal at rev-vdW-DF2's lattice (a = 3.215, c = 7.867 Å), and is 8.3 Å thick, with its lowest 57% of atoms held and Si outermost. In rev-vdW-DF2 it had the lowest surface energy of 19 endings of 9 low-index faces that aren't polar, each in its smallest cell, at chemical potentials midway between those of the film's equilibria with its two neighbouring solids. In rev-vdW-DF2's tests of this slab with Cl, CO and an adatom, a finer k-mesh than the energies' moved an energy of adsorption by up to 0.02 eV (1.8%), a wider cell (where the site was the same) by 0.03 eV (2.3%), and more held layers by 0.09 eV (7.4%), where the percentages are of those energies' mean size. Its outer atoms shift off their symmetric places, in patterns that lie within 0.02 eV a cell of one another. The film is taken to be this form of the crystal, though it may grow in another, or be amorphous.", "method": "Plane-wave PAW DFT. rev-vdW-DF2 made the structures and vibrations, from starts that learned potentials proposed, and r²SCAN+rVV10, optB88-vdW and RPBE are single points on those structures. optB88-vdW is close kin to rev-vdW-DF2, so their agreement shows little, and RPBE has no dispersion, so it binds large fragments too weakly. A star marks what is adsorbed. Each fragment is alone in its cell on a clean face, where a film that grows is crowded and rough. Energies are electronic, with no zero-point energy unless they say so. The slab is Mo24Si60, with its lowest 48 atoms held, in a cell of 1.24 nm² by 25 Å, with a dipole correction. Its k-mesh is 2×2 shifted for structures and 3×3 for energies, which are extrapolated from a Gaussian smearing of 0.2 eV. Each energy had a search for lower electronic states. rev-vdW-DF2's also tested for a magnet, and the other methods have spin only where it found one. Free molecules and solids were relaxed in rev-vdW-DF2 too, in cells and meshes of their own, and each method has one cutoff for them and the slab. Atoms count as bonded within 1.22 times the sum of their covalent radii plus 0.1 Å, and hollows of different stacking aren't told apart. Wavenumbers are with the slab held still, so by the reduced mass the stretch of a bond to one of its atoms is too low, by up to about half where that atom is much the lighter.", "search": "The learned potential PET-MAD relaxed 112 starts, which were made by docking it at random sites. It then tried 64 changes to the lowest. Another learned potential relaxed 144 more starts. DFT relaxed 5 of the proposed structures.", "known_errors": ["Against 9 binding energies of H, O and small molecules on Ru, Rh and Ir, derived from measurements, the mean absolute error was 0.33 eV (29% of the mean size) in rev-vdW-DF2, 0.49 (43%) in r²SCAN+rVV10, 0.33 (29%) in optB88-vdW and 0.29 (25%) in RPBE. In rev-vdW-DF2, all of them were too strong. RPBE's error is mostly that of NH₃ and two alkanes, which it binds too weakly or not at all. In rev-vdW-DF2, 7 differences between them of over 0.2 eV (0.61 on average) were 25% off, and 100% had the right sign. So rev-vdW-DF2 missed our pass mark (0.2 eV and 25%, with differences under 50% off and 85% right in sign). Trends between faces are barely tested. No measured case had a halogen, a precursor or a large ligand, or was on Mo or a compound.", "A random 75 early fragments were searched again, about three times as hard and from another seed. In rev-vdW-DF2 that found a state over 0.1 eV lower (3% of a mean formation energy) in 6 of them, by at most 0.8 eV. The larger ones among them had had about 50 to 65 starts on PET-MAD, where later ones have 112."], "first_starts_that_became_something_else_on_PET-MAD": {"SiN(CH3)2* + H*": 1, "N(CH3)2* + H* + Si*": 1}, "formation_energy_eV": {"reaction": "2 CH4(g) + NH3(g) + SiH4(g) → SiHN(CH3)2* + 4 H2(g)", "rev-vdW-DF2": 0.31, "r²SCAN+rVV10": 0.43, "optB88-vdW": 0.42, "RPBE": 1.72, "range": "1.41 eV, 196% of their mean size (0.12 eV without RPBE)", "signs": "agree"}, "in_rev-vdW-DF2": {"bonded": "N to 1 Si; Si to 1 Mo and 4 Si", "bonds_to_the_slab_Å": {"N5–Si(s)": [1.88], "Si10–Si(s)": [2.51, 2.52, 2.54, 2.75], "Si10–Mo(s)": [2.65]}, "own_bonds_Å": {"C1–N5": 1.48, "N5–C6": 1.48, "N5–Si10": 2.03, "Si10–H11": 1.5}, "bader_charge_e": -0.43, "bader_charges_e": {"C1": 0.29, "N5": -1.49, "C6": 0.28, "Si10": 0.97}, "work_function_eV": {"clean": 4.58, "with_it": 3.86}, "d_band_centre_of_the_bonded_atoms_when_clean_eV": -0.28, "largest_move_of_a_slab_atom_Å": 0.82, "poses_and_their_eV_above_it_on_the_structures_mesh": [["N to 1 Si; Si to 1 Mo and 4 Si", 0.0], ["N to 1 Si; Si to 1 Mo and 3 Si", 0.12], ["N to 1 Si; Si to 1 Mo and 2 Si", 0.14], ["N to 1 Si; Si to 1 Mo and 3 Si", 0.24], ["N to 1 Si; Si to 2 Si", 0.5]], "structure_Å": "C1 0.00 0.00 2.54; H2 0.69 -0.30 3.34; H3 -0.94 0.37 2.99; H4 -0.24 -0.86 1.91; N5 0.63 1.06 1.73; C6 0.90 2.24 2.58; H7 1.57 1.95 3.41; H8 1.39 3.03 1.98; H9 -0.04 2.64 2.99; Si10 2.26 0.56 0.63; H11 3.13 0.27 1.81; Si(s) -0.01 1.45 0.01; Si(s) 2.84 0.13 -1.80; Mo(s) 2.03 2.54 -1.12; Si(s) 1.16 -1.44 -0.45; Si(s) 4.47 1.75 -0.47"}, "notes_on_the_results": {"doubts": ["It moves an atom of the slab by 0.82 Å, so it doesn't simply lie on the face as that was cut."]}, "run_times": ["a search for a fragment's poses with the learned potential PET-MAD (95 atoms): 813 s on 16 vCPUs (AMD EPYC).", "relaxations with a learned potential, and not DFT (95 atoms): 23 s on one shared H100.", "rev-vdW-DF2 relaxation of a slab, 6 runs (84 to 95 atoms): 23 to 164 s each on 16 vCPUs (AMD EPYC).", "rev-vdW-DF2 single point on a slab, with a search for lower electronic states, 3 runs (84 to 95 atoms): 16 to 286 s each on 16 vCPUs (AMD EPYC).", "r²SCAN+rVV10 single point on a slab, with a search for lower electronic states, 2 runs (84 to 95 atoms): 92 to 177 s each on 16 vCPUs (AMD EPYC).", "optB88-vdW single point on a slab, with a search for lower electronic states, 2 runs (84 to 95 atoms): 29 to 75 s each on 16 vCPUs (AMD EPYC, Intel Xeon).", "RPBE single point on a slab, with a search for lower electronic states, 2 runs (84 to 95 atoms): 39 to 41 s each on 16 vCPUs (AMD EPYC).", "rev-vdW-DF2 force constants of an adsorbate by finite differences in the DFT code, 2 runs (95 atoms): 506 to 614 s each on 16 vCPUs (AMD EPYC)."]}